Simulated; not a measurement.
{"formula": "Zn2SnO4", "space_group": "P4_122", "property": "surface energy and band edges", "of": {"face": "(1 0 0)", "termination": "half a plane of Zn2O4, with ZnSn at 1.36 Å beneath it as cut"}, "method": {"name": "r²SCAN on a slab, with HSE06 for the band edges that are marked so", "program": "dft", "known_error": "In our tests on ten faces, ionisation energies were on average 0.4 eV off in HSE06 and 0.8 in r²SCAN, and up to 1.1 and 1.7 too low (MgO), and seven faces' affinities 0.3 and 0.4 eV off on average, and up to 0.9 and 1.2; the surface energy is untested."}, "notes": ["The cut leaves half of one plane on each side, and a face that ends in a whole plane can have very different values.", "The cut breaks 18.9 Zn–O (1.97 to 2.21 Å) bonds per nm², for the two new faces together.", "The slab is bare and stoichiometric. A learned potential (PET-OMat) chose its cut and starting positions, from which r²SCAN relaxed it, with its middle held. A reconstruction may have been missed.", "The values leave out spin–orbit coupling.", "The remaining notes are on the crystal's structure and ground state.", "The gap of an oxide of Zn, Cd, In or tetravalent Sn in r²SCAN is often half the real one."], "caution": "Some of these results are doubtful; see the notes after them.", "values": {"surface_energy_J_per_m2": 1.2, "ionisation_energy_eV": 6.31, "electron_affinity_eV": 4.3, "ionisation_energy_hse06_eV": 7.14, "electron_affinity_hse06_eV": 3.88, "gap_at_face_eV": 2.01, "tensile_surface_stress_averaged_over_directions_N_per_m": 0.3, "outer_atoms_move_out_from_slab_middle_A": {"O": 0.09, "Zn": -0.28}}, "measured": ["Measured on Zn2SnO4 (Fd-3m): electron affinity 4.33 eV.", "Measured on Zn2SnO4 (Fd-3m): ionisation energy 7.94 eV."], "structure": {"cell": {"a": 6.133, "c": 8.616}, "sites": [["Zn", "4a", 0, 0.2248, 0], ["Zn", "4c", 0.2539, 0.2539, 0.375], ["Sn", "4b", 0.5, 0.2339, 0], ["O", "8d", 0.0103, 0.2553, 0.756], ["O", "8d", 0.2574, 0.4775, 0.9901]], "relaxed_in": "r²SCAN", "starting_structure": "a calculated one from the Alexandria database", "slab": {"atoms": 84, "thickness_A": 18.4, "surface_cell": {"a": 6.13, "b": 8.62, "gamma": 90.0}}}, "ground_state": {"method": "r²SCAN", "program": "dft", "energy_above_hull_meV_per_atom": 8, "magnetic_order": "none"}, "notes_on_the_results": {"notes": ["Relaxing forms new Zn–O bonds of 1.94 Å in place of severed ones.", "It moves Zn atoms by up to 1.7 Å, so the values are of a face that has rearranged, and may no longer end as it was cut."]}, "run_times": {"this_property": ["The learned potential PET-OMat, first guess at the structure, which DFT may not use (28 atoms): 11 s on 4 vCPUs (AMD EPYC).", "The learned potential PET-OMat, screening and relaxations of candidate slabs, 4 runs: from 89 s (at most 128 atoms, 1 face) to 5.8 min (at most 128 atoms, 11 faces) on 16 vCPUs, summing to 12 min.", "r²SCAN relaxation in a fixed cell, 6 runs (cell with vacuum): from 60 s (56 atoms, 6 k-points, 4 steps) to 9.7 min (84 atoms, 6 k-points, 6 steps) on 16 vCPUs, summing to 35 min.", "r²SCAN single point, 8 runs (cell with vacuum): from 26 s (84 atoms, 4 k-points) to 7.3 min (168 atoms, 9 k-points) on 16 vCPUs, summing to 20 min.", "r²SCAN single point, 4 runs: from 18 s (28 atoms, 54 k-points) to 54 s (56 atoms, 4 k-points, cell with vacuum) on 4 vCPUs (AMD EPYC), summing to 2.2 min.", "r²SCAN single point with band energies, 3 runs (bands at 16 k-points, cell with vacuum): from 3.6 min (84 atoms, 12 k-points) to 52 min (168 atoms, 9 k-points) on 16 vCPUs, summing to 68 min.", "r²SCAN single point with band energies (28 atoms, 32 k-points, bands at 1 k-point): 15 s on 4 vCPUs (AMD EPYC).", "HSE06 single point with band energies (28 atoms, 32 k-points, bands at 2 k-points): 1.9 min on 16 vCPUs (AMD EPYC).", "HSE06 single point, 2 runs (4 k-points, cell with vacuum): 4.7 min (56 atoms) and 74 min (84 atoms) on 16 vCPUs (AMD EPYC).", "HSE06 single point (112 atoms, 4 k-points, cell with vacuum): 53 min on 32 vCPUs (Intel Xeon).", "Together these used 86 vCPU-hours.", "These runs were for 3 cuts of its faces together."]}}